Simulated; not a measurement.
{"formula": "RbSmO2", "space_group": "R-3m", "property": "point defect", "of": {"defect": "Sm vacancy"}, "method": {"name": "r²SCAN supercell at one k-point, searched from several starting structures in PBEsol, corrected for its size, and set against HSE06's band edges", "program": "VASP 6.6.1, with our DFT code for the band edges and the permittivity, and pydefect 0.10.1 for the correction", "known_error": "This sort of defect wasn't checked systematically, but donors' levels deeper than 0.1 eV were 0.4 eV from measured ones on average, and anion vacancies' 0.6 eV, and localised holes were up to 0.8 eV too deep; formation energies were 0.5 eV off for Schottky and Frenkel pairs, nearly all in halides, and a like calculation of neutral oxygen vacancies was 0.8 eV off."}, "notes": ["Charges from +3 to −3 were calculated, in a supercell of 48 atoms whose images lie 9.9 Å apart. There, at one mean-value k-point, away from Γ, VASP relaxed 41 defect structures with PBEsol, and then, with r²SCAN, the best at each charge that the defect held. A relaxation stops, often at its first step in the second functional, once it is predicted to gain under 4 meV more in the first or 8 meV in the second, and that gain is counted. One that runs out of steps may have up to 50 meV left. The size correction (after Kumagai and Oba) uses a static permittivity of 10.3 to 19.0 by axis.", "Aligned by the mean electrostatic potential, HSE06's valence-band top lies 0.72 eV below r²SCAN's, and its conduction-band bottom 0.28 eV above r²SCAN's, whose gap is 3.93 eV with the supercell's settings. The 4f electrons of Sm are held in the core, so any band edge, level or trapping that they would bring is left out. Unless it is said below, a deep level stays put while those edges move, so its depth changes by that edge's shift.", "At a charge of −1 or above, the vacancy's holes can bond the anions around it in many ways. So further starting structures brought those anions together, or moved one towards the empty site. The most promising new structures, if any, were also relaxed in r²SCAN, and count where it finds them clearly lower. A still lower one isn't ruled out.", "The remaining notes are on the crystal's structure and ground state.", "Sm is calculated as trivalent, with its 4f electrons held in the core, so their moment and levels are left out. Its PAW file is pslibrary's, regenerated with an added f projector that was set by agreement with VASP.", "Sm's empty 4f level may really lie below the conduction band, and narrow the gap.", "The gap in r²SCAN is usually too narrow, unless a real 4f level lies inside it."], "caution": "Some of these results are doubtful; see the notes after them.", "structure": {"cell": {"a": 3.582, "c": 19.619}, "sites": [["Rb", "3a", 0, 0, 0], ["Sm", "3b", 0, 0, 0.5], ["O", "6c", 0, 0, 0.2267]], "relaxed_in": "r²SCAN", "starting_structure": "a measured one from the Crystallography Open Database"}, "values": {"host_band_gap_eV": 4.93, "stable_charges": null, "transition_levels": [{"charges": "+1/0", "above_valence_band_eV": null, "below_conduction_band_eV": null}, {"charges": "0/-1", "above_valence_band_eV": null, "below_conduction_band_eV": null}, {"charges": "-1/-2", "above_valence_band_eV": null, "below_conduction_band_eV": null}, {"charges": "-2/-3", "above_valence_band_eV": 1.89, "below_conduction_band_eV": 3.04, "kind": "hole localised at the defect"}], "formation_energy_with_fermi_level_at_valence_band_top_eV": {"+1": 3.98, "0": 4.76, "-1": null, "-2": 6.84, "-3": 8.73}, "formation_energy_with_fermi_level_in_mid_gap_eV": null, "growth_for_these_energies": {"favours_the_defect": "most", "chemical_potentials_from_elements_at_0_K_eV": {"Sm": -8.1}, "in_equilibrium_with": ["O₂ gas at 1000 K and 1 bar", "solid Rb₂O₂ from the Materials Project"]}, "opposite_growth": {"chemical_potentials_from_elements_at_0_K_eV": {"Sm": -2.95}, "in_equilibrium_with": ["elemental Rb", "solid Sm₂O₃ from the Materials Project"], "adds_to_formation_energy_eV": 5.15}, "unpaired_electrons_outside_4f_shells": {"+1": 0, "0": 1, "-1": null, "-2": 1, "-3": null}}, "ground_state": {"method": "r²SCAN", "program": "our DFT code", "energy_above_hull_meV_per_atom": 0, "magnetic_order_without_4f_moments": "none"}, "notes_on_the_results": {"notes": ["The charges' crossing (0/−3) lies 1.33 eV above the valence-band top. At the level (−2/−3) the hole is localised on a single O (one with 3 Rb and 2 Sm neighbours). Its energy is taken from the orbital that it empties, in the distorted cell with that orbital filled, since r²SCAN would spread it out, and moves with the valence-band top from r²SCAN to HSE06.", "At a charge of −3, its 6 nearest O (at first 2.38 Å away) move about 0.35 Å outwards. At a charge of 0, with one unpaired electron and 66% of the atoms' spin on two O, one O atom nearby moves 2.3 Å, into the empty site, and then has 1 O at 1.45 Å. At a charge of +1, one O atom nearby moves 1.8 Å towards the site, and then has 2 O at 1.50 Å. At a charge of −2 the defect has the localised hole. 80% of its orbital is on one O, with 6% on one Rb nearby. The O's 2 bonds to Sm, of 2.29 Å, lengthen by 0.22 Å, and its 3 bonds to Rb, of 2.70 to 2.92 Å, lengthen by between 0.00 and 0.03 Å.", "At a charge of −1 it or the atoms near it can rearrange, but the best such structure that was found misses being stable by 0.34 eV where it comes nearest: one O atom nearby moves 2.4 Å, into the empty site, and then has 1 O at 1.51 Å.", "These further numbers aren't settled. States at a charge of +3 and +2 aren't counted, since this method can't put a further, loosely held hole on the same footing as the trapped first one. With the Fermi level at (+1/0), the uncounted state at a charge of +2 lies 0.08 eV below the two that cross there. That leaves the list of stable charges and the level (+1/0) unsettled.", "The closed shell at a charge of −1 came out unstable beside a stable open one, from whose structure it wasn't started. So a lower form or spin of it may have been missed, and its energy and levels aren't settled. With the Fermi level at the conduction-band bottom, Rb on Sm's site and a distant vacancy of Rb together seem to cost less, so there this vacancy may turn into such a pair. By this method a hole also traps itself in the perfect crystal, by 0.49 eV, so no more than the rest of its depth binds it to the defect.", "These numbers aren't settled, and are only for information. The charges that came out stable are +1, 0, −2 and −3. Counted from the valence-band top, the runs put the level (+1/0) at 0.77 eV and the level (0/−2) at 1.04 eV.", "O₂ is taken as no richer than at 1000 K and 1 bar, and all else is at 0 K. With the Fermi level near enough to the conduction-band bottom its energy is below zero, so it would form until it had pushed the Fermi level back.", "The size correction reaches 1.7 eV, so the energy at a charge of −3 is less sure. Only the nearest neighbours are listed, so longer bonds may be left out. HSE06 often makes so wide a gap too narrow, by a few tenths of an eV or, in the widest, by over 2 eV, so levels may lie further from one edge or both than is given, and one just inside the true gap may be missed. The edges' error also passes into the formation energies of charged states, and of those with a shallow or localised carrier.", "Another form of this crystal is 1 meV per atom lower, so this one may be unstable to a distortion that this supercell can't hold.", "Separate calculations, on this crystal or similar ones, suggest that, at a charge of −1 or −3, the vacancy may have a lower structure than this search found. So the values that this is estimated to change most aren't given, and others may be off by some tenths of an eV. The other values and notes are for the structures that were found, which may persist behind a barrier that wasn't calculated."]}, "run_times": {"this_property": ["Our DFT code, r²SCAN single point (4 atoms, 196 k-points): 5 s on 4 vCPUs (Intel Xeon).", "Our DFT code, HSE06 single point with band energies (4 atoms, 81 k-points, bands at 3 k-points): 22 s on 16 vCPUs (Intel Xeon).", "Our DFT code, r²SCAN single point with band energies (4 atoms, 256 k-points, bands at 4 k-points): 4 s on 4 vCPUs (Intel Xeon).", "Our DFT code, r²SCAN DFPT Γ-point phonons, permittivity and Born charges with their ground state (4 atoms, 196 k-points, 256-point k-mesh for the field's response in a reduced basis, 672-point k-mesh for the sum of the electric susceptibility): 3.6 min on 4 vCPUs (Intel Xeon).", "pydefect, finite-size charge corrections, 53 runs: 1 to 4 s each on 4 vCPUs, summing to 1.9 min.", "Its runs, timed or not, include those on the perfect crystal, and any on an element, but not those behind its hull of competing phases."]}}